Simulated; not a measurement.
{"formula": "FeSO3", "space_group": "Pnma", "property": "altermagnetism and spin splitting", "method": {"name": "r²SCAN+U (U = 2.5 eV on Fe)", "program": "dft", "known_error": "Its classing of a given order agreed with a second analysis for all 137 antiferromagnets in our tests, and r²SCAN overstated the largest splitting by 40% in the one metal that we set against photoemission (Yang et al., arXiv:2405.12575)."}, "notes": ["The remaining notes are on the crystal's structure and ground state.", "In our tests on oxides, the gap in r²SCAN with a U missed measured ones by 0.5 eV on average, and was about as often too wide as too narrow.", "r²SCAN+U can choose the wrong magnetic order, or give one to a crystal that really has none."], "caution": "The crystal's structure or ground state is in some doubt; see the notes after the results.", "structure": {"cell": {"a": 6.104, "b": 7.612, "c": 4.868}, "sites": [["Fe", "4a", 0, 0, 0], ["S", "4c", 0.0568, 0.25, 0.4815], ["O", "4c", 0.0813, 0.25, 0.7983], ["O", "8d", 0.1897, 0.0883, 0.3837]], "relaxed_in": "r²SCAN+U (U = 2.5 eV on Fe)", "starting_structure": "a calculated one from the Open Quantum Materials Database"}, "values": {"is_altermagnet": true, "largest_spin_moment_within_a_sphere_μB": 3.48, "wave_type": "d", "mean_splitting_in_the_top_1_eV_of_filled_states_eV": 0.016, "mean_splitting_in_the_bottom_1_eV_of_empty_states_eV": 0.01, "largest_splitting_in_those_filled_states_eV": 0.129, "is_clearly_below_other_sorts_of_order": true, "best_other_order_less_best_altermagnet_meV_per_magnetic_atom": 0.8}, "ground_state": {"method": "r²SCAN+U", "program": "dft", "energy_above_hull_meV_per_atom": 105, "magnetic_order": "antiferromagnetic"}, "notes_on_the_results": {"notes": ["In the calculated order, spins are opposed in all of the Fe–Fe pairs at 3.81 Å and in all at 3.90 Å. The real crystal's pattern can be another.", "It is an altermagnet, of d-wave type. No translation or inversion takes one spin's atoms to the other's, but a twofold screw rotation does. So the two spins' bands are split, with a sign that changes across two surfaces through Γ. Of the orders that were searched, the best that isn't an altermagnet lies 0.8 meV per Fe higher. That compares the best order of each sort on the structure and k-points of the search's rougher runs, and so leaves out what each gains by relaxing. An order that alternates from cell to cell is no altermagnet. For each of the 7 distinct ways to double the cell, the one that is most like this order was also run, with no atom moved from this order's own relaxed structure. The lowest of those, which alternates across the (010) planes, lies 0.8 meV per Fe higher. The energy that is given for the best other order counts the lowest of the doubled cells too.", "The splittings leave out spin–orbit coupling, and are between each band and the same band of the other spin at its k-point. A mean splitting is over a mesh of 1,009 k-points that is skewed to keep off the planes where symmetry allows no splitting. The largest splitting found in the top 1 eV of the filled states is 0.13 eV, between −1.13 and −1.00 eV from the valence top, at a point near k = (0.01, 0.16, 0.35). Bands are paired in order of energy, which understates a splitting where they cross. Here k is in the reciprocal axes of the conventional cell.", "The remaining notes are on the crystal's structure and ground state.", "Another structure of this formula, a measured one (COD 2106264) in space group R-3, lies 20 meV per atom below the crystal."]}, "run_times": {"this_property": ["r²SCAN+U single point with band energies, 2 runs (20 atoms, 160 k-points, bands at 252 k-points, spin-polarised): 41 to 43 s each on 16 vCPUs (AMD EPYC).", "r²SCAN+U single point, 8 runs (spin-polarised): from 13 s to 35 s (both of those: 40 atoms, 48 k-points) on 16 vCPUs (AMD EPYC), summing to 3.4 min.", "Together these used 76 vCPU-minutes."]}}